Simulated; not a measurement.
{"material": "amorphous Fe₇₀B₂₄Co₆", "nominal_atomic_percent": {"B": 24.0, "Co": 6.0, "Fe": 70.0}, "how_its_cells_were_made": "The learned potential PET-OMat-S 1.0 cooled 4 melts of about 100 atoms (starting temperature 2400 to 2600 K) at 67 to 73 K/ps, with its pressure corrected to DFT's, to 45% of their starting temperature, and then to 300 K in a few ps. VASP, in r²SCAN at one k-point, with collinear spin from a ferromagnetic start, then relaxed each glass's atoms and volume at 0 K. So fast a quench leaves more disorder than a real glass has, and the composition may really crystallise or unmix.", "cell": "Number 1 of 4. One cell's values scatter about the glass's.", "atoms_in_the_cell": {"B": 24, "Co": 6, "Fe": 70}, "structure": {"method": "A learned potential's quench, relaxed in r²SCAN by VASP.", "cubic_cell_side_angstrom": 10.08, "positions_angstrom": {"B": [[2.93, 6.76, 6.46], [10.04, 3.2, 0.3], [0.63, 1.9, 3.64], [5.39, 3.7, 6.3], [9.46, 6.73, 2.55], [5.25, 8.04, 8.41], [2.45, 2.78, 7.63], [9.22, 0.41, 1.19], [0.26, 9.23, 0.79], [5.7, 5.28, 7.03], [8.39, 3.59, 4.05], [8.98, 7.32, 6.45], [6.81, 0.18, 9.06], [4.78, 5.11, 9.88], [9.76, 0.87, 8.28], [9.82, 1.54, 6.67], [1.58, 9.25, 6.58], [7.4, 8.54, 3.64], [6.57, 2.45, 1.45], [3.73, 6.89, 4.77], [6.58, 10.01, 3.25], [4.07, 9.13, 1.51], [2.59, 0.1, 9.25], [2.66, 3.87, 4.92]], "Co": [[1.3, 2.56, 5.77], [5.08, 0.9, 4.53], [3.77, 2.6, 6.11], [0.9, 7.4, 6.61], [7.07, 1.9, 3.33], [2.79, 2.11, 3.68]], "Fe": [[0.26, 2.97, 8.19], [5.87, 8.31, 2.06], [0.53, 3.88, 4.02], [9.4, 8.06, 4.41], [8.65, 4.51, 9.08], [6.9, 4.2, 2.67], [6.63, 4.06, 0.2], [2.22, 4.71, 7.2], [7.29, 9.94, 5.31], [5.41, 5.83, 1.56], [4.06, 6.16, 8.15], [3.4, 7.3, 2.63], [9.46, 9.42, 6.72], [1.05, 0.54, 2.27], [7.23, 7.4, 5.35], [8.36, 1.96, 9.77], [1.86, 6.78, 8.71], [5.06, 7.44, 6.41], [1.77, 5.9, 4.79], [5.35, 6.13, 3.88], [9.25, 4.67, 1.99], [7.14, 0.38, 1.16], [0.87, 9.03, 8.7], [7.85, 1.16, 7.47], [0.23, 7.17, 0.58], [1.0, 8.26, 2.76], [7.94, 6.27, 0.77], [3.81, 1.43, 8.39], [2.4, 8.3, 4.94], [6.77, 8.23, 9.95], [8.81, 3.56, 6.28], [2.27, 8.76, 0.61], [6.69, 2.28, 5.62], [9.14, 2.32, 2.13], [3.28, 0.28, 5.79], [1.54, 3.19, 1.83], [0.75, 4.99, 9.82], [0.01, 5.34, 7.16], [7.51, 6.57, 3.11], [5.06, 0.95, 2.14], [4.1, 5.13, 5.72], [6.32, 6.1, 8.9], [4.41, 3.81, 8.29], [8.88, 0.09, 3.31], [3.27, 8.69, 7.84], [4.95, 3.35, 4.08], [3.11, 9.8, 3.21], [2.92, 5.41, 0.57], [2.25, 3.05, 9.64], [5.13, 8.65, 4.32], [0.95, 0.14, 4.82], [6.82, 3.46, 7.81], [3.29, 4.74, 3.08], [3.09, 1.09, 0.97], [9.18, 5.68, 4.72], [5.44, 0.16, 7.14], [6.81, 4.76, 5.16], [7.22, 8.52, 7.58], [1.26, 5.82, 2.41], [0.72, 1.16, 0.0], [4.34, 3.35, 1.21], [8.54, 8.46, 1.76], [9.03, 1.74, 4.86], [1.62, 0.94, 7.53], [5.74, 1.86, 9.69], [7.75, 5.79, 7.06], [4.83, 9.71, 9.76], [9.1, 7.18, 8.61], [4.27, 7.42, 0.13], [8.75, 9.56, 9.4]]}}, "density": {"method": "The volume that VASP's r²SCAN gave after the learned potential's quench.", "known_error": "Against 31 measured amorphous metals it was 3% high on average, and its root-mean-square error in a change was 9%.", "g_per_cm3": 7.33}}